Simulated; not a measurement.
{"formula": "Cu2GaCl6", "space_group": "C2/m", "property": "relaxed structure and formation energy", "method": {"name": "r²SCAN+U+rVV10 (U = 3 eV on Cu)", "program": "dft", "known_error": "On oxides, oxysalts and halides of mono- and divalent Cu in our tests, each left out of the fit of its elements' energies, it missed measured formation enthalpies by 0.02 eV per atom on average. Its competing phases and elements may have used any of our builds. Put on one zero, their energies agreed within 0.13 meV per atom in nine of ten, but about one magnetic run in fifty ended in another state."}, "notes": ["DFT took every step of the relaxation. No distortion of lower symmetry was looked for, except any that an order of spins or orbitals brings, so the crystal may be unstable against one.", "The hull is built from a list of measured and predicted phases of these elements, in the same method. Most of those were relaxed by a learned potential and then loosely by DFT, which in a few left the potential's cell as it was.", "The energies of the metals with a U, and of O₂, F₂ and Cl₂, each have a shift that is fitted to measured formation enthalpies.", "A label such as Cu1 counts that element's sites, in the structure's order.", "The formation energy is relative to Cu's fitted energy, α-Ga and Cl₂'s fitted energy.", "In our tests on five chlorides and bromides, the gap in r²SCAN with a U was up to 1.5 eV too narrow.", "r²SCAN+U+rVV10 can choose the wrong magnetic order, or give one to a crystal that really has none."], "caution": "Some of these results are doubtful; see the notes after them.", "values": {"formation_energy_eV_per_atom": -0.967, "energy_above_hull_meV_per_atom": 46, "band_gap_eV": 0.63, "gap_is_direct": false, "least_direct_gap_eV": 0.69, "density_g_per_cm3": 3.15, "volume_Å3_per_atom": 24.0, "magnetic_order": "antiferromagnetic", "kind_of_order_is_decided_in_this_method": false, "net_moment_μB_per_formula_unit": 0.0, "dimensions_of_bonding": 3, "is_polar": false, "nearest_neighbours_Å": {"Cu–Cl": 2.17, "Ga–Cl": 2.19}, "neighbours": {"Cu1 and Cu2": "4 Cl at 2.17 to 2.40 Å and 1 Cu at 2.76 Å [CuCl₄, with angles of 96 to 149°]", "Ga": "4 Cl (2 at 2.19 and 2 at 2.20 Å) [GaCl₄ tetrahedron, angles 103 to 120°]", "Cl1": "2 Cu at 2.20 and 2.24 Å (112° apart)", "Cl2": "2 Cu at 2.17 and 2.21 Å (78° apart)", "Cl3 and Cl4": "1 Ga at 2.19 to 2.20 Å and 1 Cu at 2.38 to 2.40 Å (Ga–Cl–Cu 115 to 116°)"}, "shortest_distances_of_other_pairs_Å": {"Cu–Ga": 3.85}, "lowest_mixture_of_other_formulas": [{"formula": "CuGaCl4", "space_group": "P-42c", "share_of_atoms": 0.667, "formation_energy_eV_per_atom": -1.141, "structure_is_from": "the Materials Project"}, {"formula": "CuCl2", "space_group": "C2/m", "share_of_atoms": 0.333, "formation_energy_eV_per_atom": -0.754, "structure_is_from": "the Materials Project"}], "energy_above_that_mixture_meV_per_atom": 46}, "structure": {"cell": {"a": 13.298, "b": 12.046, "c": 5.91, "beta": 114.14}, "sites": [["Cu", "4i", 0.1967, 0, 0.0861], ["Cu", "4i", 0.3023, 0, 0.7692], ["Ga", "4g", 0, 0.2464, 0], ["Cl", "4i", 0.1544, 0, 0.4167], ["Cl", "4i", 0.3747, 0, 0.1724], ["Cl", "8j", 0.098, 0.1536, 0.8426], ["Cl", "8j", 0.1161, 0.3382, 0.322]], "relaxed_in": "r²SCAN+U+rVV10 (U = 3 eV on Cu)", "before_relaxation": {"source": "a calculated one from the Alexandria database", "space_group": "C2/c", "cell": {"a": 13.852, "b": 13.003, "c": 6.523, "beta": 117.09}, "sites": [["Cu", "8f", 0.2373, 0.062, 0.4271], ["Ga", "4e", 0, 0.2622, 0.25], ["Cl", "8f", 0.0981, 0.1649, 0.1363], ["Cl", "8f", 0.0985, 0.3596, 0.552], ["Cl", "8f", 0.2318, 0.0872, 0.7569]]}}, "notes_on_the_results": {"notes": ["The crystal's relaxation began in space group C2/c with 18 atoms in the primitive cell, and didn't keep that symmetry.", "Through its 4 Cl, each Cu shares corners with 2 Cu (Cu–Cl–Cu 78 to 112°) and 2 Ga. Through its 4 Cl, Ga shares corners with 4 Cu.", "Another structure of this formula, one from Alexandria in space group Ibam, lies 16 meV per atom above the crystal.", "The magnetic order is undecided, since the lowest states are too close to rank with confidence.", "The gap depends on the order: in r²SCAN+U+rVV10 and on the same k-points, another state, with a net moment of 1.0 μB per formula unit, has a gap that is 0.06 eV narrower.", "Occupations of the d shells' natural orbitals, out of 1 for each spin, with U = 3 eV on Cu: Cu1, majority 1.00 × 2, 0.99 × 3 and minority 1.00 × 2, 0.99, 0.98, 0.78; Cu2, majority 1.00 × 4, 0.99 and minority 1.00 × 3, 0.99, 0.61.", "The electrons with a U may settle in several states, and this is the lowest that a search found in this cell.", "The band gap is indirect, from the zone-boundary point k = (1, 0, −0.5) to the zone-boundary point k = (0, 0, 0.5). The least direct gap lies at the zone-boundary point k = (0, 0, 0.5). Here k is in the reciprocal axes of the conventional cell."]}, "run_times": {"relaxation_and_ground_state": ["The learned potential PET-MAD, first guess at the structure, which DFT may not use (18 atoms): 12 s on 4 vCPUs (Intel Xeon).", "r²SCAN+U+rVV10 single point, 120 runs: from 4 s (18 atoms, 32 k-points, light settings) to 9.6 min (72 atoms, 60 k-points, spin-polarised) on 16 vCPUs, summing to 57 min.", "r²SCAN+U+rVV10 single point (18 atoms, 45 k-points, light settings): 9 s on 4 vCPUs (AMD EPYC).", "r²SCAN+U+rVV10 search for the lowest filling of the orbitals, 2 runs (18 atoms, spin-polarised, light settings): 12 min (12 k-points) and 13 min (9 k-points) on 4 vCPUs (Intel Xeon).", "r²SCAN+U+rVV10 search for the lowest filling of the orbitals, 4 runs (spin-polarised, light settings): from 16 s (18 atoms, 12 k-points) to 3.6 min (72 atoms, 4 k-points) on 16 vCPUs, summing to 5.8 min.", "r²SCAN+U+rVV10 relaxation, 39 runs: from 13 s (18 atoms, 36 k-points, spin-polarised, 2 steps) to 10 min (72 atoms, 18 k-points, spin-polarised, 10 steps) on 16 vCPUs, summing to 71 min.", "r²SCAN+U+rVV10 relaxation (72 atoms, 64 k-points, spin-polarised, 2 steps): 7.5 min on 32 vCPUs (Intel Xeon).", "r²SCAN+U+rVV10 single point, 2 runs (spin-polarised, light settings): 5.8 min (18 atoms, 45 k-points) and 8.2 min (72 atoms, 24 k-points) on 16 vCPUs.", "r²SCAN+U+rVV10 single point with band energies, 3 runs (18 atoms, 108 k-points, spin-polarised): from 44 s (bands at 60 k-points) to 94 s (bands at 197 k-points) on 16 vCPUs (AMD EPYC), summing to 3.3 min.", "Together these used 46 vCPU-hours."]}}